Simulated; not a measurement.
{"property": "capture of carriers at a defect's level", "host": "wurtzite GaN", "formula": "GaN", "space_group": "P6_3mc", "defect": "an interstitial Ir", "symbol": "Ir_i", "level": "(+3/+2)", "method": "Every value is calculated by DFT, and not measured, in our plane-wave PAW DFT code. Each is under its method's name: the screened hybrid HSE06; DD-r²SCAN, which is r²SCAN with a share of 1/ε∞ = 0.184 of unscreened exact exchange; the middle-range hybrid HISS; or plain r²SCAN, whose gap is too narrow. The cell has 156 sites, on r²SCAN's lattice, with one mean-value k-point and smooth cutoffs centred on 480 eV (HSE06 and HISS) and 570 eV (DD-r²SCAN and r²SCAN). Each charge's start came from a search of many sites, shapes and spins in r²SCAN and HSE06. HSE06 relaxed those starts. To find two states that a downhill path joins, one charge's structure is then given the other charge and relaxed. Each method relaxed both states at those spins, and followed each along the line through the minima, with closed shells kept unpolarised. Lower electronic states were searched for at both minima's structures, and not at the other points. The points take a looser SCF tolerance than the default, which moved a test's energy by under 0.2 meV. Where the carrier leaves its orbital on the defect, the difference of the two curves is extended as a straight line. Levels have Kumagai and Oba's correction (Phys. Rev. B 89, 195205), and count from that method's own band edges. The ions beyond the cell are added, as a second vibration that a point charge displaces, to the relaxation energies, Huang–Rhys factors, light, barriers and cross-sections. Cross-sections follow Alkauskas, Yan and Van de Walle (Phys. Rev. B 90, 075202), on each method's anharmonic curves. All take HSE06's electron–phonon coupling with the bands within 26 meV of the edge, uncorrected for the cell's charge, and a point charge's Sommerfeld factor at HSE06's harmonic mean mass. That analysis is by our own code. There is no spin–orbit coupling, dispersion term, vibrational entropy or narrowing of the gap by vibrations.", "lab_check": {"result": "This kind missed most of the marks that were set before it was compared with measurements. Only its levels passed. The figures are HSE06's, mostly for Si, Ge and GaN, and no gate oxide or silicon nitride was checked.", "levels": "Passed in HSE06 and DD-r²SCAN, and missed in the other two. 55 of 57 were found, and missed by 0.13 eV on average (10% of the gap), and by up to 0.67. DD-r²SCAN's missed by 0.13, HISS's by 0.18 and r²SCAN's by 0.28. Differences within a host missed by 0.14 eV, which is 90% of their mean size, though those over 0.2 eV had the right sign in 93% of pairs. The only three in oxides (Ga₂O₃ and ZnO) were all about 0.4 eV too shallow (34 to 71% of their depth). HSE06's gaps of GaN and AlN are 8% too narrow, and the other hybrids' 5 to 16% too wide. Oxides' gaps may be further off.", "relaxation_energies": "Missed. 20 were too large by 0.17 eV on average (53% of the measured mean), as an offset and not a factor, and the other hybrids' were larger still. In GaN about 0.07 eV of that comes from how the measured ones are defined. Changes within a host were good to 28%, and those over 0.1 eV had the right sign in 96% of pairs. Ten phonon energies were 37% too low, largely as they leave out the ions beyond the cell.", "light": "Missed. All 16 energies were too low, by 0.45 eV on average (17%; DD-r²SCAN's missed by 12% and HISS's by 11%) and by up to 1.3 in ZnO, though changes over 0.2 eV within a host all had the right sign. Ten widths in GaN were within 11% on average, but their order was unreliable.", "cross_sections": "Missed badly. 30 of 44 got a value. The 16 that release under three times their relaxation energy were off by a median factor of 10, and by up to 10⁵. The other 14 were off by a median factor of about 6,000, and by up to 10¹⁰ or more, nearly all too low, as were all 7 at attractive centres.", "barriers": "Missed. The cross-sections' own had a value for only 11, which missed by 0.02 eV on average, or as much as their size. Of the 16 classical barriers on the curves, 8 were under 0.1 eV, and the rest were 0.12 to 2.3 eV. So a high barrier or a small cross-section here doesn't show that the real capture is slow."}, "known_error": "A random sample, of 69 levels of 25 defects, was repeated in HSE06 in a cell about twice as large, at one k-point. In gaps over 2 eV the levels moved by 0.3% of the gap on average, the relaxation energies by 1.5% of their mean and the barriers by 5% of theirs. In narrower gaps those were 1.3%, 7% and 27%, the last mostly in a few cases. Cross-sections typically moved under twofold, but at worst by over 10⁵ (in Ge). By the later, fuller set of those repeats, about one in nine distances between the minima, and one in seven Huang–Rhys factors, moved by 10% or more. Searching 26 crossings in all coordinates changed their barriers by about 20% of their mean, and lowered 5 by over 0.1 eV. In a small cell, VASP's HSE06 repeated 172 sums of the two relaxation energies to 0.3% of their mean in the wider gaps, and to 0.5% in the narrower. In one more it ended in another electronic state, and was 55% higher. A barrier that rests on an extended curve is rough. Searching 47 defects again, with three times the random moves, found a state that was over 0.1 eV lower at 5 of their 154 stable charges (3%), all in oxides.", "definitions": "Q is the mass-weighted distance along the straight line from the higher charge's minimum (x = 0) to the lower's (x = 1). A charge's relaxation energy is its energy at the other's structure above its own minimum. Its phonon energy is from the cell's curvature along Q about that minimum, and its Huang–Rhys factor counts the phonons in its relaxation. A barrier on the curves is the least classical energy at which the two states meet, with the carrier at its band's edge. Tunnelling or a crossing off the line can make a real activation energy far lower, and a repulsive centre's field adds to it. Marcus's is (released − λ)²/4λ, for the mean relaxation energy λ, where the two are within twofold. A capture is inverted if it releases more than the final charge's relaxation energy. Light's energies are vertical ones, between the level and that band's edge. They're given where they lie in the gap and both charges keep the carrier on the defect, and don't show that it glows. A width is at half height, for a Gaussian. It takes one vibration along the line for all those in the cell, and so is narrower than they would give wherever soft and stiff ones both take part. A cross-section is for direct capture by many phonons alone, into one final structure, and is the coefficient over √(3kT/m), with the density-of-states mass. It leaves out capture through excited or hydrogen-like states, other vibrations, Auger capture and light, so a real one can be far larger. The carrier is taken to be in its band, though many oxides trap holes by themselves. A host's atom between the sites, with an empty site beside it, has sometimes just swung aside by about 1 Å, with its bonds whole. A small v is a vacancy.", "notes_with_values_in_HSE06_unless_they_name_another_method": ["Some of these results are doubtful; see the notes after them."], "band_gap_eV": {"HSE06": 3.21, "DD-r²SCAN": 3.69, "HISS": 4.06, "r²SCAN": 2.36}, "level_above_valence_band_eV": {"HSE06": 1.69, "DD-r²SCAN": 1.82, "HISS": 2.02, "r²SCAN": 1.12}, "distance_between_the_minima_u½Å": {"HSE06": 3.06, "DD-r²SCAN": 3.05, "HISS": 2.95, "r²SCAN": 3.19}, "longest_move_of_an_atom_Å": {"HSE06": 0.24, "DD-r²SCAN": 0.24, "HISS": 0.24, "r²SCAN": 0.25}, "part_of_each_relaxation_energy_from_ions_beyond_the_cell_eV": 0.14, "states": [{"charge": 3, "net_spin_μB": 0, "structure_in_HSE06": "One Ir lies between the sites, with 6 N at 2.15 to 2.20 Å and 6 Ga at 2.33 to 2.77 Å. Only an atom's twelve nearest neighbours are counted, and others may be as near as the last.", "relaxation_energy_eV": {"HSE06": 1.12, "DD-r²SCAN": 1.13, "HISS": 1.19, "r²SCAN": 1.04}, "phonon_energy_meV": {"HSE06": 32, "DD-r²SCAN": 32, "HISS": 34, "r²SCAN": 30}, "Huang_Rhys_factor": {"HSE06": 32.0, "DD-r²SCAN": 32.0, "HISS": 32.0, "r²SCAN": 32.0}}, {"charge": 2, "net_spin_μB": 1, "structure_in_HSE06": "One Ir lies between the sites, with 6 N at 2.16 to 2.49 Å and 6 Ga at 2.31 to 2.75 Å. Only an atom's twelve nearest neighbours are counted, and others may be as near as the last.", "relaxation_energy_eV": {"HSE06": 1.0, "DD-r²SCAN": 1.03, "HISS": 1.11, "r²SCAN": 0.92}, "phonon_energy_meV": {"HSE06": 28, "DD-r²SCAN": 29, "HISS": 31, "r²SCAN": 26}, "Huang_Rhys_factor": {"HSE06": 32.0, "DD-r²SCAN": 32.0, "HISS": 33.0, "r²SCAN": 31.0}}], "electron_capture": {"reaction": "Ir_i(+3) + e⁻ → Ir_i(+2)", "centre": "attractive", "energy_released_eV": {"HSE06": 1.53, "DD-r²SCAN": 1.87, "HISS": 2.04, "r²SCAN": 1.24}, "barrier_rests_on_an_extended_curve_in": "HSE06, DD-r²SCAN, HISS and r²SCAN", "barrier_on_the_curves_eV": {"HSE06": 0.07, "DD-r²SCAN": "0.2 to 0.3, by where the extension begins", "r²SCAN": 0.03}, "Marcus's_barrier_eV": {"HSE06": 0.05, "DD-r²SCAN": 0.14, "HISS": 0.17, "r²SCAN": 0.02}, "emitted_light_eV": {"HSE06": 0.52, "DD-r²SCAN": 0.84, "HISS": 0.93, "r²SCAN": 0.32}, "absorbed_light_that_frees_the_carrier_eV": {"HSE06": 2.64, "DD-r²SCAN": 3.0, "HISS": 3.24, "r²SCAN": 2.29}, "doubts_on_the_cross_section": "An attractive centre often captures much faster through its hydrogen-like states.", "direct_multiphonon_cross_section_at_300_K_cm²": {"HSE06": 9.4e-16, "HISS": 2.4e-17, "r²SCAN": 3.4e-15}, "its_range_among_the_hybrids_in_decades": 1.6, "in_HSE06": {"coupling_eV_per_u½Å": 0.0051, "coupling_taken_at": "Ir_i(+2)", "Sommerfeld_factor_at_300_K": 22.0, "coefficient_at_300_K_cm³_per_s": 2.4e-08, "cross_section_cm²": {"150 K": 1.1e-15, "450 K": 9.1e-16}, "its_activation_energy_near_300_K_eV": 0.0}}, "hole_capture": {"reaction": "Ir_i(+2) + h⁺ → Ir_i(+3)", "centre": "repulsive", "energy_released_eV": {"HSE06": 1.69, "DD-r²SCAN": 1.82, "HISS": 2.02, "r²SCAN": 1.12}, "barrier_on_the_curves_eV": {"HSE06": 0.08, "r²SCAN": 0.0}, "Marcus's_barrier_eV": {"HSE06": 0.09, "DD-r²SCAN": 0.12, "HISS": 0.16, "r²SCAN": 0.01}, "emitted_light_eV": {"HSE06": 0.57, "DD-r²SCAN": 0.69, "HISS": 0.82, "r²SCAN": 0.08}, "its_width_at_0_K_eV": {"DD-r²SCAN": 0.47, "HISS": 0.49}, "absorbed_light_that_frees_the_carrier_eV": {"HSE06": 2.69, "DD-r²SCAN": 2.85, "HISS": 3.13, "r²SCAN": 2.04}, "doubts_on_the_cross_section": "A point charge overstates the repulsion of so heavy or weakly screened a carrier.", "direct_multiphonon_cross_section_at_300_K_cm²": {"HSE06": 1.7e-21, "DD-r²SCAN": 7.6e-22, "HISS": 2.8e-22}, "its_range_among_the_hybrids_in_decades": 0.8, "in_HSE06": {"coupling_eV_per_u½Å": 0.014, "coupling_taken_at": "Ir_i(+2)", "Sommerfeld_factor_at_300_K": 7.2e-05, "coefficient_at_300_K_cm³_per_s": 1.7e-14, "cross_section_cm²": {"150 K": 3.5e-23, "450 K": 1.2e-20}, "its_activation_energy_near_300_K_eV": 0.13}}, "agreement_between_methods": {"the_level_lies": {"in the gap's upper half": "HSE06", "in the gap's lower half": "DD-r²SCAN, HISS and r²SCAN"}, "the_lower_barrier_on_the_curves_is": {"neither, within 0.05 eV or both too high": "HSE06 and r²SCAN", "the hole's": "HISS"}, "the_electron's_capture_is": {"inverted": "HSE06, DD-r²SCAN, HISS and r²SCAN"}, "the_hole's_capture_is": {"inverted": "HSE06, DD-r²SCAN, HISS and r²SCAN"}, "range_of_λ_among_the_hybrids_as_percent_of_its_mean": 8}, "atoms_in_HSE06": {"orbital_that_takes_the_carrier": "By Löwdin's projections at x = 0.5 and one k-point, which can make like atoms differ, it has 48% on Ir1 (mostly d), 15% on N6 (mostly p) and 12% on N2 (mostly p), and 3% on the half of the atoms that is furthest from the defect.", "bonds_and_near_distances_that_change_most_Å_from_+3_to_+2": ["N6–Ir1 2.202 → 2.491", "N2–Ir1 2.154 → 2.323", "N2–Ga5 2.064 → 1.933", "Ga1–N1 2.094 → 2.181", "Ga2–N3 2.093 → 2.179", "Ga4–N6 2.030 → 1.952"], "columns": "atom | place at x = 0, in Å from the defect's middle | move to x = 1, in Å | moments at x = 0 and 1, in μB | Bader charges likewise", "nearest_atoms": ["Ir1 | 0.00 0.00 0.00 | -0.02 -0.01 0.05 | 0.00 0.58 | 0.78 0.46", "N1 | 0.00 1.77 1.22 | 0.01 0.01 0.04 | 0.00 0.00 | -1.59 -1.61", "N2 | -1.54 -0.89 1.21 | -0.16 -0.09 0.10 | 0.00 0.12 | -1.59 -1.61", "N3 | 1.54 -0.89 1.22 | 0.01 0.00 0.04 | 0.00 0.00 | -1.59 -1.61", "N4 | 0.00 -1.79 -1.28 | -0.01 0.00 0.00 | 0.00 0.00 | -1.56 -1.57", "N5 | -1.55 0.90 -1.27 | -0.01 -0.01 0.00 | 0.00 0.00 | -1.56 -1.57", "N6 | 1.55 0.90 -1.28 | 0.17 0.10 -0.15 | 0.00 0.17 | -1.56 -1.59", "Ga1 | 0.00 2.18 -0.84 | 0.11 -0.08 -0.06 | 0.00 0.01 | 1.66 1.64", "Ga2 | 1.89 -1.08 -0.84 | -0.01 0.14 -0.06 | 0.00 0.01 | 1.66 1.64", "Ga3 | -1.89 -1.09 -0.84 | -0.01 -0.01 0.10 | 0.00 0.00 | 1.66 1.64", "Ga4 | 1.59 0.92 -3.31 | 0.05 0.03 -0.07 | 0.00 0.01 | 1.69 1.70", "Ga5 | -3.23 -1.86 1.89 | -0.06 -0.03 0.05 | 0.00 0.03 | 1.70 1.70"]}, "curves_in_HSE06": {"columns": "x | Q in u½Å | the cell's energy in eV above its own minimum, of Ir_i(+3) | of Ir_i(+2). Brackets mark a point that the curve leaves out, as one charge's electrons are changing their state there or before it, and a dash one that wasn't obtained.", "points": ["-1.31 | -4.01 | 2.640 | –", "-1.00 | -3.07 | 1.432 | –", "-0.69 | -2.11 | 0.627 | –", "-0.36 | -1.11 | 0.161 | (1.199)", "0.00 | 0.00 | 0.000 | (0.861)", "0.25 | 0.77 | 0.068 | 0.495", "0.50 | 1.53 | 0.263 | 0.223", "0.75 | 2.30 | 0.569 | 0.056", "1.00 | 3.06 | 0.975 | 0.000", "1.39 | 4.27 | 1.796 | 0.142", "1.81 | 5.54 | 2.856 | 0.601", "2.23 | 6.85 | (4.077) | 1.399", "2.68 | 8.23 | (5.377) | 2.596"]}, "repeats": {"HSE06_in_72_sites_at_one_k_point": {"level_above_valence_band_eV": 1.73, "distance_u½Å": 3.09, "relaxation_energies_eV": [1.12, 0.96], "barriers_eV": {"electron": 0.06, "hole": 0.09}}}, "host_crystal": {"primitive_cell_Å": ["3.1839 0.0000 0.0000", "-1.5920 2.7574 0.0000", "0.0000 0.0000 5.1846"], "supercell_matrix": [[3, -1, 1], [-2, -3, 2], [1, -2, -2]], "nearest_image_Å": 12.6, "means_over_directions_in_r²SCAN": {"optical_permittivity": 5.43, "static_permittivity": 9.95, "mean_longitudinal_optical_phonon_meV": 91}, "masses_of_one_band_and_valley_in_HSE06": {"electron": {"density_of_states": 0.2, "harmonic_mean": 0.2}, "hole": {"density_of_states": 1.4, "harmonic_mean": 0.51}}}, "notes_on_the_results": {"notes_with_values_in_HSE06_unless_they_name_another_method": ["This Ir_i(+2) lies 0.22 eV above the lowest that was found at that charge, and so is metastable. The level between the two charges' lowest states is at 1.47 eV from the valence band's edge.", "Ir_i(+2) is never the lowest charge (a negative U), by at least 0.27 eV: +3 and +1 are equal at 1.20 eV from the valence band's edge.", "In HSE06, DD-r²SCAN, HISS and r²SCAN the carrier changes its orbital on the defect between the minima. The curves keep to one orbital, so barriers beyond that change are less sure.", "In DD-r²SCAN the range of the electron's barrier includes an extension from a point at which two orbitals seem to mix, which tends to be too high."]}, "run_times": ["HSE06 relaxation and search for lower electronic states in our DFT code, 4 runs (157 atoms): 20 to 48 s each on one H100.", "HSE06 in our DFT code: both charges' relaxations, the points of both curves, and the searches for lower electronic states, 2 runs (73 to 157 atoms): 99 to 179 s each on one H100.", "HSE06 relaxation of the perfect supercell, and band edges in the primitive cell, in our DFT code (156 atoms): 19 s on one H200.", "HSE06 electron–phonon couplings with the band edges in our DFT code (157 atoms): 119 s on one H100.", "DD-r²SCAN in our DFT code: both charges' relaxations, the points of both curves, and the searches for lower electronic states (157 atoms): 254 s on one H100.", "DD-r²SCAN relaxation of the perfect supercell, and band edges in the primitive cell, in our DFT code (156 atoms): 23 s on one H200.", "HISS in our DFT code: both charges' relaxations, the points of both curves, and the searches for lower electronic states (157 atoms): 261 s on one H100.", "HISS relaxation of the perfect supercell, and band edges in the primitive cell, in our DFT code (156 atoms): 28 s on one H200.", "r²SCAN in our DFT code: both charges' relaxations, the points of both curves, and the searches for lower electronic states (157 atoms): 919 s on 32 vCPUs (AMD EPYC 9755).", "r²SCAN relaxation of the perfect supercell, and band edges in the primitive cell, in our DFT code (156 atoms): 24 s on 32 vCPUs (AMD EPYC).", "HSE06 relaxation of the perfect supercell, and band edges in the primitive cell, in our DFT code (72 atoms): 15 s on one H100."]}